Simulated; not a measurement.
{"formula": "C22H15NOS", "space_group": "P-1", "property": "relaxed structure and formation energy", "method": {"name": "r²SCAN+rVV10", "program": "dft", "known_error": "On molecular and organic crystals with hydrogen in our tests, none with a Hubbard U, it put 14 formation energies 0.1 eV per atom below their measured enthalpies, and made volumes 5% too small, on average. Its competing phases and elements may have used any of our builds. Put on one zero, their energies agreed within 0.13 meV per atom in nine of ten, but about one magnetic run in fifty ended in another state."}, "notes": ["The hull is built from a list of measured and predicted phases of these elements, in the same method. Most of those were relaxed by a learned potential and then loosely by DFT, which in a few left the potential's cell as it was.", "The formation energy leaves out zero-point energy, which matters with so much hydrogen.", "The cohesive energy is relative to free atoms, and not to free molecules.", "An organic compound can lie far above the hull and still keep, since its bonds change only over high barriers.", "The groups are judged by their atoms' distances, and leave out bonds to metals.", "A label such as C1 counts that element's sites, in the structure's order.", "The formation energy is relative to graphite, H₂ molecules, O₂ molecules, N₂ molecules and orthorhombic S₈.", "Our list of phases has no other structure of this formula, so none was compared.", "In a crystal of molecules, the gap in r²SCAN+rVV10 was typically 35 to 45% narrower than by G₀W₀ in our tests."], "values": {"formation_energy_eV_per_atom": 0.001, "energy_above_hull_meV_per_atom": 206, "cohesive_energy_eV_per_atom": 5.38, "band_gap_eV": 2.08, "gap_is_direct": false, "least_direct_gap_eV": 2.09, "density_g_per_cm3": 1.46, "volume_Å3_per_atom": 9.69, "magnetic_order": "none", "covalent_groups_of_non_metals_per_formula_unit": {"C22H15NOS": 1}, "dimensions_of_bonding": 0, "is_polar": false, "nearest_neighbours_Å": {"C–H": 1.08, "C–N": 1.31, "C–O": 1.35, "C–C": 1.37, "C–S": 1.72}, "neighbours": {"C1": "3 H (2 at 1.09 and 1 at 1.10 Å) and 1 O at 1.43 Å", "C2, C3, C4, C6, C8, C10, C12, C14, C15, C16, C21 and C22": "1 H at 1.08 to 1.09 Å and 2 C at 1.38 to 1.41 Å (C–C–C 118 to 123°)", "C5": "2 C at 1.39 and 1.42 Å and 1 N at 1.40 Å", "C7, C13, C17, C18 and C20": "3 C at 1.37 to 1.48 Å", "C9": "1 O at 1.35 Å and 2 C at 1.39 and 1.40 Å", "C11": "1 N at 1.31 Å, 1 C at 1.45 Å (N–C–C 115°) and 1 S at 1.72 Å", "C19": "2 C at 1.39 and 1.42 Å (121° apart) and 1 S at 1.74 Å", "H1, H2, H3, H4, H5, H6, H7, H8, H9, H10, H11, H12, H13, H14 and H15": "1 C at 1.08 to 1.10 Å", "O": "2 C at 1.35 and 1.43 Å (118° apart)", "N": "2 C at 1.31 and 1.40 Å (105° apart)", "S": "2 C at 1.72 and 1.74 Å (103° apart)"}, "lowest_mixture_of_other_formulas": [{"formula": "C", "share_of_atoms": 0.494}, {"formula": "CH4", "space_group": "I-43m", "share_of_atoms": 0.281, "formation_energy_eV_per_atom": -0.258, "structure_is_from": "the Materials Project"}, {"formula": "(NH4)2S", "space_group": "Fm-3m", "share_of_atoms": 0.103, "formation_energy_eV_per_atom": -0.377, "structure_is_from": "OQMD"}, {"formula": "H2O", "space_group": "R-3", "share_of_atoms": 0.075, "formation_energy_eV_per_atom": -1.067, "structure_is_from": "the Materials Project"}, {"formula": "(NH4)2S5", "space_group": "P2_1/c", "share_of_atoms": 0.047, "formation_energy_eV_per_atom": -0.3, "structure_is_from": "the Materials Project"}], "energy_above_that_mixture_meV_per_atom": 206}, "structure": {"cell": {"a": 9.442, "b": 9.218, "c": 10.624, "alpha": 102.78, "beta": 104.62, "gamma": 112.13}, "sites": [["C", "2i", 0.0098, 0.1248, 0.1979], ["C", "2i", 0.0027, 0.4197, 0.8174], ["C", "2i", 0.0319, 0.3703, 0.5927], ["C", "2i", 0.0399, 0.5792, 0.3175], ["C", "2i", 0.1215, 0.3682, 0.8618], ["C", "2i", 0.1506, 0.3188, 0.6363], ["C", "2i", 0.1963, 0.318, 0.7716], ["C", "2i", 0.2164, 0.8393, 0.0058], ["C", "2i", 0.2207, 0.823, 0.8726], ["C", "2i", 0.2962, 0.0184, 0.4437], ["C", "2i", 0.3002, 0.3169, 0.9887], ["C", "2i", 0.308, 0.0505, 0.5809], ["C", "2i", 0.3181, 0.2835, 0.8551], ["C", "2i", 0.3302, 0.8187, 0.1003], ["C", "2i", 0.337, 0.7835, 0.8365], ["C", "2i", 0.4048, 0.138, 0.4084], ["C", "2i", 0.4306, 0.2016, 0.6838], ["C", "2i", 0.4326, 0.2377, 0.8275], ["C", "2i", 0.449, 0.7595, 0.9317], ["C", "2i", 0.4504, 0.7793, 0.0686], ["C", "2i", 0.4578, 0.6805, 0.3514], ["C", "2i", 0.4726, 0.7115, 0.4895], ["H", "2i", 0.0064, 0.6306, 0.5127], ["H", "2i", 0.0531, 0.539, 0.1141], ["H", "2i", 0.0449, 0.9972, 0.8848], ["H", "2i", 0.0827, 0.1214, 0.2934], ["H", "2i", 0.0864, 0.2224, 0.1672], ["H", "2i", 0.1306, 0.5376, 0.3536], ["H", "2i", 0.1228, 0.8634, 0.0338], ["H", "2i", 0.2062, 0.2809, 0.5662], ["H", "2i", 0.2008, 0.9004, 0.3647], ["H", "2i", 0.221, 0.9597, 0.6087], ["H", "2i", 0.3269, 0.8307, 0.203], ["H", "2i", 0.3355, 0.7685, 0.7319], ["H", "2i", 0.3933, 0.1135, 0.3008], ["H", "2i", 0.3611, 0.5648, 0.2701], ["H", "2i", 0.3887, 0.618, 0.5175], ["O", "2i", 0.1154, 0.8401, 0.7719], ["N", "2i", 0.186, 0.3641, 0.9943], ["S", "2i", 0.4173, 0.2958, 0.1294]], "relaxed_in": "r²SCAN+rVV10", "before_relaxation": {"source": "a measured one from the Crystallography Open Database", "space_group": "P-1", "cell": {"a": 9.567, "b": 9.72, "c": 10.788, "alpha": 102.19, "beta": 105.57, "gamma": 113.26}, "sites": [["C", "2i", 0.0014, 0.1307, 0.1958], ["C", "2i", 0.0081, 0.4158, 0.8154], ["C", "2i", 0.028, 0.366, 0.5919], ["C", "2i", 0.0392, 0.5849, 0.319], ["C", "2i", 0.1248, 0.3677, 0.8569], ["C", "2i", 0.1474, 0.3208, 0.6345], ["C", "2i", 0.1965, 0.3212, 0.7686], ["C", "2i", 0.2274, 0.8377, 0.0107], ["C", "2i", 0.2288, 0.8212, 0.8795], ["C", "2i", 0.2979, 0.0255, 0.4446], ["C", "2i", 0.3021, 0.3181, 0.9852], ["C", "2i", 0.3106, 0.0574, 0.5808], ["C", "2i", 0.3182, 0.2873, 0.8516], ["C", "2i", 0.34, 0.8186, 0.105], ["C", "2i", 0.3423, 0.783, 0.8438], ["C", "2i", 0.3973, 0.1418, 0.409], ["C", "2i", 0.4237, 0.207, 0.68], ["C", "2i", 0.4278, 0.241, 0.8236], ["C", "2i", 0.4534, 0.76, 0.9381], ["C", "2i", 0.4572, 0.7791, 0.0735], ["C", "2i", 0.4733, 0.6768, 0.3554], ["C", "2i", 0.4879, 0.71, 0.4923], ["H", "2i", 0.0082, 0.6363, 0.498], ["H", "2i", 0.0375, 0.5526, 0.1254], ["H", "2i", 0.0492, 0.9671, 0.8819], ["H", "2i", 0.0659, 0.1208, 0.2752], ["H", "2i", 0.0719, 0.2179, 0.176], ["H", "2i", 0.1169, 0.5519, 0.3497], ["H", "2i", 0.1507, 0.8616, 0.0341], ["H", "2i", 0.1938, 0.2909, 0.5754], ["H", "2i", 0.2215, 0.9247, 0.3781], ["H", "2i", 0.2428, 0.9778, 0.6047], ["H", "2i", 0.3395, 0.832, 0.1928], ["H", "2i", 0.3433, 0.7728, 0.7564], ["H", "2i", 0.3875, 0.1208, 0.318], ["H", "2i", 0.3945, 0.5769, 0.2886], ["H", "2i", 0.4195, 0.6313, 0.5167], ["O", "2i", 0.1243, 0.8389, 0.7773], ["N", "2i", 0.1925, 0.3634, 0.9907], ["S", "2i", 0.4163, 0.292, 0.122]]}}, "measured": ["Measured at an unlisted temperature: a = 9.567 Å, b = 9.720 Å, c = 10.788 Å, α = 102.19°, β = 105.57° and γ = 113.26° (Journal of Organic Chemistry, 2003; COD 4022345). The relaxed volume is 6.4% smaller. In the measured cell, the relaxed fractional coordinates put every atom but H within 0.17 Å of its measured place, and every H within 0.31 Å. A measured place of H is often rough, above all where it was found with X-rays, which hardly see H and put it too near the atom that it is bonded to."], "notes_on_the_results": {"notes": ["DFT reaches this structure both by itself and after a learned potential has taken the relaxation's first steps. No distortion of lower symmetry was looked for, except any that an order of spins or orbitals brings, so the crystal may be unstable against one.", "Its volume ends 6% smaller than in the measured structure from which it began. The calculation leaves out thermal and zero-point expansion.", "The strongest bonds, judged by their lengths, form separate C₂₂H₁₅ONS groups, and the shortest contact between those is H–H at 2.20 Å. Between atoms other than H it is C–C at 3.33 Å.", "No moments survive from a start with parallel spins.", "The band gap is indirect, from the zone-boundary point k = (0.5, 0, −0.5) to the zone-boundary point k = (−0.5, 0.5, 0.5). The least direct gap lies at the zone-boundary point k = (−0.5, 0.5, 0.5). Here k is in the reciprocal axes of the conventional cell."]}, "run_times": {"relaxation_and_ground_state": ["The learned potential PET-MAD, first guess at the structure, which DFT may not use (80 atoms): 38 s on 4 vCPUs (Intel Xeon).", "r²SCAN+rVV10 single point, 2 runs (80 atoms, 18 k-points, spin-polarised): 36 to 38 s each on 16 vCPUs (Intel Xeon).", "r²SCAN+rVV10 relaxation, 4 runs (80 atoms): from 13 s (18 k-points, 2 steps) to 64 s (18 k-points, 14 steps) on 16 vCPUs (Intel Xeon), summing to 2.8 min.", "r²SCAN+rVV10 single point with band energies, 3 runs (80 atoms, 18 k-points): from 29 s (bands at 15 k-points) to 43 s (bands at 70 k-points) on 16 vCPUs (Intel Xeon), summing to 1.8 min.", "Together these used 97 vCPU-minutes."]}}